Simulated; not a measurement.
{"formula": "CoP3", "space_group": "Im-3", "property": "an insulator's band gap by Slater's half-occupation idea, a semilocal stand-in for GW", "method": {"name": "the DFT-1/2 method, starting from the crystal as relaxed in r²SCAN", "program": "VASP 6.6.1; Quantum ESPRESSO 7.5 for the free atoms' tabulated potentials", "run_in": "PBEsol-1/2", "in_general": "Ferreira, Marques and Teles's method (2008) adds to PBEsol the change in an atom's potential on losing half an electron, cut off to give the widest gap. It is self-consistent, without spin–orbit coupling. Against Tran and Blaha's measured gaps (2017), ours average 0.3 eV too wide for 32 semiconductors (at worst 1.0), and too narrow for five wide-gap oxides (0.5), seven wide-gap halides (1.0), and copper(I) oxide and halides (0.9). Quantum ESPRESSO's atomic code gives that change in the potential, and VASP the levels. Our own scripts trim the change, add it to the PAW data, choose the shells and radii, and find the band edges.", "caveats": ["Its base functional and its rule for d shells were kept here partly because the alternatives overshot measured gaps further, and this crystal may have been among those compared."]}, "caution": "Some of these results are doubtful; see the notes after them.", "structure": {"cell": {"a": 7.69}, "sites": [["Co", "8c", 0.25, 0.25, 0.25], ["P", "24g", 0, 0.1455, 0.3479]], "relaxed_in": "r²SCAN", "starting_structure": "a measured one from the Crystallography Open Database"}, "values": {"band_gap_in_PBEsol-1/2_in_eV": 0.41, "excess_of_the_least_direct_gap_over_the_band_gap_in_PBEsol-1/2_in_eV": 0.12}, "notes_on_the_results": {"notes": ["Band gap in PBEsol-1/2, by VASP, on the structure that r²SCAN gave: 0.41 eV, indirect, from Γ to a point near k = (0.29, 0, 0.04). At their nearest, the two edges' k-points lie 0.24 Å⁻¹ apart. The least direct gap is 0.53 eV, at Γ. The crystal's ground state gave it no gap, and this method can open one in a real semimetal too, since it overshoots most semiconductors' gaps and leaves out spin–orbit coupling. In our tests it gave two of four real semimetals about 0.6 eV. Here k is in the reciprocal axes of the conventional cell.", "In plain PBEsol, the valence top's projection on the atoms' orbitals is 68% Co d, 14% P p and 10% P s. P 3p came to hold a quarter of it once another shell had been corrected. Half an electron was taken from Co 3d. A quarter of an electron was taken from P 3p, since its atoms are bonded to corrected atoms and share the hole with them.", "The radii were scanned on a coarser k-mesh, where plain PBEsol gives no gap, and its bands overlap by at least 0.13 eV. With Co 3d's potential cut off at 1.89, 2.21 and 2.59 Å, the gap is 0.07, 0.29 and 0.07 eV, against 0.00 without it, so 2.21 Å was taken. With P 3p's potential cut off at 1.23, 1.44 and 1.69 Å, the gap is 0.35, 0.40 and 0.39 eV, against 0.27 without it, so 1.55 Å was taken, at the peak of a curve through those.", "With the correction, the projection is 70% P p and 24% Co p at the valence top, and 62% Co d, 19% P p and 13% P s at the conduction bottom. The correction of Co 3d is doubtful, since it ends with much of the conduction bottom and little of the top.", "Band gap in r²SCAN itself, by our DFT code in the ground state: none, as the valence and conduction bands overlap, by at least 0.07 eV. The valence bands' top is at Γ, and the conduction bands' bottom at a point near k = (0.27, 0, 0)."], "on_the_method": {"caveats": ["The crystal's ground state gave it no gap, and this method can open one in a real semimetal too, since it overshoots most semiconductors' gaps and leaves out spin–orbit coupling. In our tests it gave two of four real semimetals about 0.6 eV."]}}, "run_times": {"this_calculation": ["VASP, PBEsol-1/2 ground state and band-edge search, with the coarser runs that choose the correction (16 atoms, 5×5×5 k-mesh): 6.6 min on 16 vCPUs (Intel Xeon)."]}}